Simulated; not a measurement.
{"formula": "Sr2Pd3Zn6", "space_group": "P-62m", "property": "orbital make-up of the electronic states", "method": {"name": "r²SCAN, with Löwdin's projections of the states", "program": "our DFT code", "known_error": "In our tests on 61 crystals, our DFT code and VASP agreed within 0.05 eV on a centre and 1 point on a share nine times in ten, but another choice of orbitals often changes a share by 10 to 60% of itself, and typically moves a centre by 0.1 eV, or by 0.3 for an early metal's d and 0.7 for a metal's p."}, "notes": ["Our DFT code projects the states on free atoms' orbitals, made orthogonal by Löwdin's method, and our own script averages over energy, so counts and shares are approximate.", "A shell's centre is the mean energy of the middle 80% of its filled states, over all its element's atoms, and its marks are the means around their 10% and 90% points. Its count includes its share of the bonds, so a formally empty shell has one too.", "In our tests against measurement (in arXiv:1505.05245 and arXiv:2007.11150), r²SCAN put the d states of Zn and Cd 1.6 to 3.2 eV too high.", "Energies are from the Fermi level, and states are counted down to −12 eV, or −17 for Zn 3d. A shell may have gaps between its marks, so its centre is a mean and needn't be a level. Weight in a distant band can pull a mark far out, and the centre too.", "Densities of states are of both spins, and are converged to about 5%, except beside narrow peaks and in dips. Those at the Fermi level are averaged over about 0.1 eV, so beside a steep edge they take in its tail.", "The empty d shell of Sr is projected on for the shares, and not for the counts.", "The d shell of Sr is wide enough to take in part of the neighbours' states, so its weight at the Fermi level can be too high."], "caution": "Some of these results are doubtful; see the notes after them.", "structure": {"cell": {"a": 7.742, "c": 4.153}, "sites": [["Sr", "2c", "1/3", "2/3", 0], ["Pd", "3g", 0.3793, 0, 0.5], ["Zn", "3f", 0.1892, 0, 0], ["Zn", "3g", 0.7212, 0, 0.5]], "relaxed_in": "r²SCAN", "starting_structure": "a calculated one from the Alexandria database"}, "values": {"filled_shells": {"Pd 4d": {"electrons_per_atom": 9.7, "centre_eV": -3.08, "lower_mark_eV": -4.3, "upper_mark_eV": -2.2}, "Zn 3d": {"electrons_per_atom": 10.0, "centre_eV": -7.42, "lower_mark_eV": -7.9, "upper_mark_eV": -7.0}}, "states_at_the_fermi_level_per_eV_per_atom": 0.39, "mean_states_per_eV_per_atom_in_ranges_from_the_fermi_level": {"−1.5 to 0 eV": 0.34, "−0.3 to 0 eV": 0.36, "0 to 0.3 eV": 0.39, "0 to 1.5 eV": 0.43}, "shares_at_the_fermi_level_percent": {"Sr 4d": 24, "Pd 4d": 10, "Zn 3d": 1, "the rest": 66}, "states_at_the_fermi_level_per_eV_per_atom_of_its_element": {"Sr 4d": 0.51, "Pd 4d": 0.14, "Zn 3d": 0.006}}, "ground_state": {"method": "r²SCAN", "program": "our DFT code", "energy_above_hull_meV_per_atom": 79, "magnetic_order": "none"}, "notes_on_the_results": {"notes": ["Within 1.5 eV of the Fermi level the density of states, per eV and atom and averaged over about 0.1 eV, is highest (0.50) at +0.50 eV. Within 1.5 eV of the Fermi level it is lowest (0.26) at −0.70 eV.", "The rest of the states lies in shells that aren't named, such as most elements' outer s, or in no orbital, as between the atoms. At the Fermi level it is so large that the named shells are a poor description. Most metals' empty p shells aren't projected on, so their neighbours' counts and shares take in part of that weight."]}, "run_times": {"this_property": ["Our DFT code, r²SCAN single point with density of states, 2 runs (11 atoms, 324 k-points, 1,600-point k-mesh for the density of states): 20 to 38 s each on 16 vCPUs.", "Of these, the runs added for the analysis of the shells (methods run: r²SCAN) used 10 vCPU-minutes.", "Of these, the runs added for the analysis of the Fermi level (methods run: r²SCAN) used 5.3 vCPU-minutes.", "A calculation may also rest on runs that weren't added for it."]}}